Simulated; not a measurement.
{"material": "amorphous SiO₂/largely crystalline HfO₂ with an oxide layer of 75% Na and 25% Ga", "family": "dipole layers between amorphous silica and largely crystalline hafnia", "design": {"dopant": "Ga", "codopant": "Na", "share": 75}, "added_cations_1e14_per_cm2": {"Ga": 1.81, "Na": 5.44}, "method": "Learned potentials made this structure. NEP89 quenched the two films, and PET-MAD relaxed them, and then, with every mass set to 25 u, melted the middle of the stack at 5000 K, held it at 3200 K for 4.5 ps, cooled it to 1400 K in 9 ps and then to 100 K, and relaxed it. r²SCAN at 500 eV (PAW, Γ point, dipole correction) then relaxed it for up to 12 steps, towards 0.12 eV/Å. Atoms tagged 0 stayed where the potentials put them, and those tagged 2 moved as one body. The undoped stacks' and crystalline oxides' values were calculated beforehand in the DFT code, with the same PAW files. A threshold shift is the vacuum step of a blank, which is the same stack with a layer of HfO₂, less this stack's.", "check_against_measurements": "This method missed its check: for six elements, differences between mean shifts were 0.32 V off, where 0.25 was allowed and predicting no change gives 0.44. That supports a large change's direction, and not its size. The other quantities are unchecked. No measured shift was compared for Ga. No measured shift was compared for Na.", "limits": "There is no silicon channel, gate metal or fixed charge, and the layer was put at the interface by hand. The potentials have no explicit long-range electrostatics. PET-MAD's energies favour large dipoles more than r²SCAN's do, so it probably exaggerates differences between layers. The slab's free faces can set its gap. The melt's height is fixed by an assumed volume for each oxide, which the added thickness mostly repeats.", "note": "This is one small glass. Its step scatters from glass to glass by 0.6 to 1.2 V, depending on the layer, so only the mean of many is a prediction. A state's shares are as the DFT code divides it among the atoms, and another division would give other shares.", "zero_of_the_shifts": "The blank only adds HfO₂ to HfO₂, which should shift nothing, yet its vacuum step lies 0.26 ± 0.05 V from that of the stack with no layer, for an unknown cause. So the zero of these shifts is unsure by about that much, and those from the blank were mostly more negative than the measured ones.", "threshold_shift_of_all_cells_V": {"mean": -1.174, "standard_error": 0.081, "cells": 125, "mean_from_the_stack_with_no_layer": -0.91}, "r2SCAN": {"vacuum_step_hafnia_less_silica_eV": -0.022, "slab_gap_eV": 3.862, "highest_filled_state_shares": {"Si": 0.0, "O": 0.95, "Hf": 0.04, "Na": 0.0, "Ga": 0.0}, "lowest_empty_state_shares": {"Si": 0.38, "O": 0.59, "Hf": 0.0, "Na": 0.02, "Ga": 0.0}, "threshold_shift_V": -1.506, "largest_force_left_eV_per_angstrom": 0.046, "dopants": {"Ga": {"effective_coordination_number": 4.41, "oxygen_bond_angstrom": 1.876, "share_of_its_oxygens_on_Si": 0.22, "share_of_its_oxygens_on_Hf": 0.78}, "Na": {"effective_coordination_number": 4.03, "oxygen_bond_angstrom": 2.335, "share_of_its_oxygens_on_Si": 0.43, "share_of_its_oxygens_on_Hf": 0.61}}, "Si_O_Si_bridges": 43, "oxygens_on_one_Si": 9, "O_O_bonds": 0}, "structure_from_the_learned_potentials": {"cell_angstrom": [10.5, 10.5, 28.0], "elements": "Si O O O O O O O O O Si O Si O O Si Si Si O O O O Si O O O O O Si O O Si O O O Si Si O O O O O O O O Si O Si O O Si Si Si O Si Si Si Si O O Si O O Si O O O Si O O Si O O O Hf Hf Hf O O Hf Hf O O O O Hf O O O Hf O O Hf O O O Hf O O Hf Hf Hf O Hf O O O O Hf O Hf O O O Hf Hf O O O O Hf O Hf O Hf O O O O Hf O O O O O O O Hf O O O O Hf Hf O O Na O Na Na Na Na Ga O Na Ga O O", "tags": "10111111100010110000100100100100111111000100100010111111100011001100011121121111111122221112121212122121122122222111212221212212122211211121122211111111111111", "positions_angstrom": [[7.47, 4.333, 12.698], [1.604, 3.578, 8.443], [8.833, 1.736, 9.457], [10.221, 3.728, 10.309], [7.477, 5.635, 11.69], [8.133, 9.736, 9.684], [7.021, 0.231, 12.028], [4.372, 5.798, 10.781], [5.579, 9.329, 10.326], [5.848, 6.997, 8.806], [1.526, 3.075, 6.91], [8.261, 9.441, 5.179], [9.255, 2.532, 10.797], [1.726, 1.472, 6.845], [9.451, 7.672, 13.95], [10.368, 8.984, 14.039], [8.939, 3.014, 5.825], [4.393, 4.19, 6.852], [9.164, 0.213, 7.302], [5.529, 4.785, 5.794], [3.909, 0.921, 10.242], [5.599, 0.946, 6.008], [9.341, 0.075, 5.684], [9.967, 9.824, 15.347], [7.541, 5.536, 7.363], [2.897, 3.779, 6.246], [1.734, 6.143, 13.765], [0.413, 10.182, 5.422], [8.28, 0.438, 8.622], [1.504, 8.72, 14.175], [4.138, 5.215, 8.085], [7.196, 8.347, 5.811], [1.61, 5.404, 10.389], [7.573, 8.129, 11.587], [0.657, 10.225, 10.093], [0.492, 0.226, 11.635], [1.47, 9.102, 9.238], [4.139, 1.956, 12.581], [1.435, 9.415, 7.662], [3.192, 10.084, 5.774], [8.231, 4.339, 5.122], [10.135, 1.574, 11.731], [5.116, 2.912, 7.548], [6.744, 0.899, 8.337], [8.4, 6.732, 9.503], [7.1, 5.345, 5.804], [7.702, 2.66, 6.849], [7.386, 6.855, 8.307], [3.014, 8.998, 9.738], [7.171, 6.848, 5.123], [1.303, 3.873, 10.007], [4.728, 5.994, 9.328], [3.054, 1.609, 11.477], [8.024, 3.131, 11.672], [4.3, 9.97, 9.598], [8.407, 6.818, 11.119], [7.094, 9.58, 10.975], [1.708, 10.411, 6.406], [7.702, 8.119, 7.341], [9.097, 1.572, 5.033], [2.308, 7.556, 13.312], [9.959, 6.634, 11.484], [4.488, 10.1, 8.003], [6.295, 1.896, 7.146], [0.774, 7.666, 9.434], [2.003, 0.554, 12.158], [5.653, 8.899, 5.829], [4.717, 10.113, 6.394], [10.487, 3.394, 6.336], [2.227, 2.864, 10.869], [0.917, 6.797, 10.8], [1.864, 7.69, 11.755], [4.722, 5.91, 22.966], [1.041, 5.89, 19.358], [4.942, 7.594, 15.324], [6.16, 9.413, 21.44], [2.057, 5.182, 15.441], [3.561, 6.035, 18.998], [1.156, 0.339, 17.165], [7.845, 0.82, 18.904], [2.369, 7.564, 18.91], [6.784, 4.025, 17.151], [6.388, 2.412, 19.311], [6.562, 5.927, 19.321], [2.28, 5.912, 22.915], [0.91, 2.412, 21.434], [9.972, 9.412, 22.966], [5.046, 0.663, 21.148], [4.081, 0.987, 17.862], [5.461, 2.482, 17.186], [8.931, 2.45, 18.579], [10.294, 7.662, 21.152], [5.227, 9.757, 17.632], [5.047, 7.661, 21.153], [1.091, 9.372, 19.325], [10.296, 4.163, 21.15], [10.367, 9.233, 17.247], [2.28, 2.413, 22.908], [4.782, 9.548, 15.66], [8.826, 4.161, 22.543], [6.163, 2.412, 21.445], [7.754, 4.139, 18.847], [9.972, 5.912, 22.966], [7.551, 7.586, 18.598], [1.006, 7.552, 17.342], [5.046, 4.161, 21.152], [2.322, 0.66, 20.953], [3.892, 7.764, 13.561], [0.911, 5.913, 21.44], [2.28, 9.416, 22.913], [3.574, 4.16, 22.541], [7.531, 2.415, 22.922], [7.574, 4.158, 20.959], [6.698, 0.701, 17.258], [2.543, 4.277, 18.88], [8.582, 6.395, 15.096], [7.574, 0.668, 20.959], [1.571, 2.376, 19.247], [7.573, 7.662, 20.958], [4.721, 9.411, 22.964], [3.574, 0.66, 22.538], [8.943, 5.75, 18.546], [6.16, 5.911, 21.442], [6.597, 6.842, 14.656], [3.575, 7.66, 22.542], [7.53, 9.416, 22.913], [6.453, 9.414, 19.291], [2.324, 4.164, 20.954], [5.95, 7.786, 17.291], [8.825, 7.662, 22.542], [9.974, 2.411, 22.963], [10.294, 0.662, 21.148], [5.919, 4.008, 12.978], [1.347, 4.443, 17.279], [4.721, 2.41, 22.967], [3.541, 9.142, 18.542], [5.305, 2.169, 15.25], [2.318, 0.518, 18.77], [7.531, 5.913, 22.915], [2.976, 3.727, 14.598], [8.92, 9.633, 18.538], [2.323, 7.662, 20.958], [0.911, 9.412, 21.438], [8.826, 0.662, 22.543], [3.986, 3.664, 17.723], [8.704, 7.641, 16.853], [6.005, 2.058, 11.231], [10.23, 9.699, 12.59], [0.181, 2.476, 17.174], [6.411, 0.409, 14.23], [5.566, 6.775, 12.352], [2.775, 0.154, 14.971], [0.036, 5.881, 17.645], [10.311, 5.566, 15.794], [5.149, 5.603, 17.612], [4.565, 3.163, 13.922], [8.374, 4.686, 13.961], [3.564, 6.345, 16.033]]}, "structure_after_r2SCAN": {"cell_angstrom": [10.5, 10.5, 28.0], "elements": "Si O O O O O O O O O Si O Si O O Si Si Si O O O O Si O O O O O Si O O Si O O O Si Si O O O O O O O O Si O Si O O Si Si Si O Si Si Si Si O O Si O O Si O O O Si O O Si O O O Hf Hf Hf O O Hf Hf O O O O Hf O O O Hf O O Hf O O O Hf O O Hf Hf Hf O Hf O O O O Hf O Hf O O O Hf Hf O O O O Hf O Hf O Hf O O O O Hf O O O O O O O Hf O O O O Hf Hf O O Na O Na Na Na Na Ga O Na Ga O O", "tags": "10111111100010110000100100100100111111000100100010111111100011001100011121121111111122221112121212122121122122222111212221212212122211211121122211111111111111", "positions_angstrom": [[7.695, 4.158, 12.77], [1.604, 3.578, 8.443], [8.891, 1.692, 9.461], [10.338, 3.599, 10.404], [7.714, 5.47, 11.758], [8.165, 9.693, 9.644], [7.152, 0.081, 12.055], [4.594, 5.54, 10.784], [5.67, 9.254, 10.306], [5.848, 6.997, 8.806], [1.526, 3.075, 6.91], [8.261, 9.441, 5.179], [9.375, 2.384, 10.84], [1.726, 1.472, 6.845], [9.844, 7.379, 13.988], [10.708, 8.726, 14.145], [8.939, 3.014, 5.825], [4.393, 4.19, 6.852], [9.164, 0.213, 7.302], [5.529, 4.785, 5.794], [3.995, 0.825, 10.232], [5.599, 0.946, 6.008], [9.341, 0.075, 5.684], [10.29, 9.453, 15.509], [7.541, 5.536, 7.363], [2.897, 3.779, 6.246], [2.048, 5.85, 13.791], [0.413, 10.182, 5.422], [8.28, 0.438, 8.622], [1.843, 8.456, 14.237], [4.138, 5.215, 8.085], [7.196, 8.347, 5.811], [1.748, 5.285, 10.434], [7.671, 8.002, 11.558], [0.774, 10.039, 10.178], [0.661, 0.07, 11.718], [1.573, 8.999, 9.222], [4.337, 1.923, 12.499], [1.435, 9.415, 7.662], [3.192, 10.084, 5.774], [8.231, 4.339, 5.122], [10.221, 1.365, 11.734], [5.116, 2.912, 7.548], [6.744, 0.899, 8.337], [8.408, 6.638, 9.489], [7.1, 5.345, 5.804], [7.702, 2.66, 6.849], [7.386, 6.855, 8.307], [3.127, 8.874, 9.692], [7.171, 6.848, 5.123], [1.397, 3.776, 10.037], [4.792, 5.927, 9.336], [3.195, 1.536, 11.481], [8.14, 2.954, 11.712], [4.383, 9.889, 9.596], [8.526, 6.696, 11.109], [7.183, 9.46, 10.969], [1.708, 10.411, 6.406], [7.702, 8.119, 7.341], [9.097, 1.572, 5.033], [2.601, 7.276, 13.351], [10.094, 6.594, 11.418], [4.488, 10.1, 8.003], [6.295, 1.896, 7.146], [0.969, 7.525, 9.416], [2.163, 0.486, 12.182], [5.653, 8.899, 5.829], [4.717, 10.113, 6.394], [10.487, 3.394, 6.336], [2.347, 2.75, 10.827], [1.088, 6.698, 10.818], [2.077, 7.501, 11.812], [5.129, 5.37, 23.018], [1.416, 5.375, 19.404], [5.299, 7.174, 15.356], [6.568, 8.874, 21.491], [2.346, 4.853, 15.471], [3.938, 5.493, 19.042], [1.625, -0.194, 17.211], [8.231, 0.32, 18.949], [2.775, 7.028, 18.957], [7.145, 3.498, 17.193], [6.775, 1.89, 19.356], [6.933, 5.394, 19.36], [2.687, 5.372, 22.966], [1.318, 1.873, 21.486], [10.38, 8.872, 23.017], [5.453, 0.123, 21.2], [4.467, 0.463, 17.898], [5.827, 1.968, 17.206], [9.318, 1.939, 18.616], [10.702, 7.123, 21.203], [5.622, 9.239, 17.709], [5.454, 7.121, 21.204], [1.481, 8.839, 19.358], [10.703, 3.623, 21.202], [10.783, 8.745, 17.362], [2.687, 1.873, 22.959], [5.152, 9.103, 15.74], [9.234, 3.621, 22.594], [6.571, 1.872, 21.496], [8.122, 3.609, 18.888], [10.38, 5.372, 23.017], [7.898, 7.049, 18.656], [1.402, 7.032, 17.375], [5.453, 3.621, 21.203], [2.729, 0.12, 21.004], [4.192, 7.436, 13.601], [1.319, 5.373, 21.491], [2.688, 8.876, 22.964], [3.981, 3.62, 22.592], [7.938, 1.875, 22.973], [7.981, 3.618, 21.01], [7.074, 0.199, 17.294], [2.898, 3.746, 18.914], [8.974, 6.086, 15.122], [7.981, 0.128, 21.01], [1.962, 1.843, 19.289], [7.98, 7.122, 21.01], [5.128, 8.871, 23.015], [3.981, 0.12, 22.589], [9.308, 5.224, 18.567], [6.568, 5.371, 21.493], [6.987, 6.533, 14.658], [3.982, 7.121, 22.593], [7.938, 8.876, 22.964], [6.867, 8.879, 19.336], [2.731, 3.624, 21.005], [6.311, 7.271, 17.325], [9.233, 7.122, 22.593], [10.382, 1.871, 23.014], [10.702, 0.122, 21.199], [6.15, 3.891, 13.149], [1.715, 3.967, 17.294], [5.129, 1.87, 23.018], [3.954, 8.624, 18.655], [5.575, 1.751, 15.247], [2.738, -0.015, 18.842], [7.938, 5.373, 22.966], [3.243, 3.367, 14.681], [9.348, 9.179, 18.624], [2.731, 7.122, 21.009], [1.318, 8.872, 21.49], [9.234, 0.122, 22.594], [4.363, 3.124, 17.798], [9.074, 7.188, 16.929], [6.174, 1.913, 11.245], [10.5, 9.558, 12.763], [0.61, 1.921, 17.247], [6.782, 0.007, 14.325], [5.759, 6.376, 12.42], [3.17, -0.224, 15.308], [0.404, 5.372, 17.689], [10.656, 5.166, 15.814], [5.504, 5.088, 17.624], [4.845, 2.862, 14.001], [8.705, 4.409, 13.965], [3.924, 5.922, 16.066]]}, "run_times": ["melt and quench of 2 cells with the learned potential PET-MAD, 64 runs (158 atoms): 2,685 to 6,241 s each on 4 vCPUs (AMD EPYC, Intel Xeon).", "r²SCAN relaxation, 125 runs (158 atoms): 138 to 780 s each on 16 vCPUs (AMD EPYC, Intel Xeon).", "HSE06 single point, 4 runs (158 atoms): 514 to 1,085 s each on 16 vCPUs (AMD EPYC, Intel Xeon)."]}